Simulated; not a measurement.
{"formula": "C15H10ClNO", "space_group": "P-1", "property": "orbital make-up of the electronic states", "method": {"name": "r²SCAN+rVV10, with Löwdin's projections of the states", "program": "our DFT code", "known_error": "In our tests on 61 crystals, our DFT code and VASP agreed within 0.05 eV on a centre and 1 point on a share nine times in ten, but another choice of orbitals often changes a share by 10 to 60% of itself, and typically moves a centre by 0.1 eV, or by 0.3 for an early metal's d and 0.7 for a metal's p."}, "notes": ["Our DFT code projects the states on free atoms' orbitals, made orthogonal by Löwdin's method, and our own script averages over energy, so counts and shares are approximate.", "A shell's centre is the mean energy of the middle 80% of its filled states, over all its element's atoms, and its marks are the means around their 10% and 90% points. Its count includes its share of the bonds, so a formally empty shell has one too.", "What a shell has below the lowest energy that is counted, as in the 2s bands of N, O and F, is left out, so its count can be short.", "Energies are from the valence-band top, and states are counted down to −12 eV. A shell may have gaps between its marks, so its centre is a mean and needn't be a level. Weight in a distant band can pull a mark far out, and the centre too.", "The shares of the highest filled and the lowest empty state are means over any states that are degenerate with them. Those within 0.3 eV can differ, since a flatter band nearby can outweigh that state.", "The rest of the states lies in shells that aren't named, such as most elements' outer s, or in no orbital, as between the atoms.", "The remaining notes are on the crystal's structure and ground state.", "In a crystal of molecules, the gap in r²SCAN+rVV10 was typically 35 to 45% narrower than by G₀W₀ in our tests."], "values": {"filled_shells": {"C 2p": {"electrons_per_atom": 2.8, "centre_eV": -4.65, "lower_mark_eV": -9.5, "upper_mark_eV": -0.9}, "H 1s": {"electrons_per_atom": 0.7, "centre_eV": -5.73, "lower_mark_eV": -9.7, "upper_mark_eV": -3.0}, "O 2p": {"electrons_per_atom": 4.0, "centre_eV": -5.32, "lower_mark_eV": -9.7, "upper_mark_eV": -1.9}, "N 2p": {"electrons_per_atom": 3.3, "centre_eV": -3.3, "lower_mark_eV": -9.0, "upper_mark_eV": -0.4}, "Cl 3p": {"electrons_per_atom": 5.1, "centre_eV": -3.23, "lower_mark_eV": -6.6, "upper_mark_eV": -1.5}}, "shares_within_0.3_eV_of_the_valence_band_top_percent": {"C 2p": 68, "N 2p": 22, "Cl 3p": 8, "O 2p": 1, "the rest": 1}, "shares_within_0.3_eV_of_the_conduction_band_bottom_percent": {"C 2p": 71, "N 2p": 14, "O 2p": 8, "Cl 3p": 2, "the rest": 4}, "shares_of_the_highest_filled_state_percent": {"C 2p": 73, "N 2p": 15, "Cl 3p": 11, "the rest": 1}, "shares_of_the_lowest_empty_state_percent": {"C 2p": 71, "N 2p": 15, "O 2p": 8, "Cl 3p": 2, "the rest": 5}}, "structure": {"cell": {"a": 5.669, "b": 7.025, "c": 14.404, "alpha": 79.02, "beta": 82.17, "gamma": 89.86}, "sites": [["C", "2i", 0.0145, 0.0031, 0.3107], ["C", "2i", 0.0342, 0.9005, 0.8539], ["C", "2i", 0.1031, 0.0973, 0.2191], ["C", "2i", 0.1775, 0.6009, 0.2027], ["C", "2i", 0.1841, 0.5164, 0.2978], ["C", "2i", 0.1995, 0.2595, 0.4957], ["C", "2i", 0.2108, 0.0877, 0.6706], ["C", "2i", 0.2577, 0.9908, 0.8373], ["C", "2i", 0.3034, 0.1834, 0.5742], ["C", "2i", 0.3452, 0.0844, 0.7454], ["C", "2i", 0.3726, 0.5902, 0.1341], ["C", "2i", 0.3882, 0.4221, 0.3252], ["C", "2i", 0.3946, 0.3291, 0.4247], ["C", "2i", 0.4156, 0.5869, 0.7439], ["C", "2i", 0.4244, 0.5044, 0.8389], ["H", "2i", 0.0122, 0.2663, 0.4888], ["H", "2i", 0.0189, 0.6746, 0.1824], ["H", "2i", 0.0306, 0.5231, 0.351], ["H", "2i", 0.1199, 0.0021, 0.3682], ["H", "2i", 0.2755, 0.1708, 0.2045], ["H", "2i", 0.2589, 0.6624, 0.7229], ["H", "2i", 0.2729, 0.5165, 0.892], ["H", "2i", 0.3614, 0.9885, 0.8953], ["H", "2i", 0.3654, 0.6538, 0.0598], ["H", "2i", 0.5181, 0.1572, 0.7318], ["O", "2i", 0.4573, 0.7942, 0.4472], ["N", "2i", 0.4, 0.7022, 0.5422], ["Cl", "2i", 0.0774, 0.2209, 0.032]], "relaxed_in": "r²SCAN+rVV10", "starting_structure": "a measured one from the Crystallography Open Database"}, "ground_state": {"method": "r²SCAN+rVV10", "program": "our DFT code", "energy_above_hull_meV_per_atom": 298, "magnetic_order": "none"}, "run_times": {"this_property": ["Our DFT code, r²SCAN+rVV10 single point with density of states (56 atoms, 60 k-points, 320-point k-mesh for the density of states): 1.9 min on 16 vCPUs (AMD EPYC)."]}}